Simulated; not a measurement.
{"formula": "YMgRhIn3", "space_group": "Pmma", "property": "orbital make-up of the electronic states", "method": {"name": "r²SCAN, with Löwdin's projections of the states", "program": "our DFT code", "known_error": "In our tests on 61 crystals, our DFT code and VASP agreed within 0.05 eV on a centre and 1 point on a share nine times in ten, but another choice of orbitals often changes a share by 10 to 60% of itself, and typically moves a centre by 0.1 eV, or by 0.3 for an early metal's d and 0.7 for a metal's p."}, "notes": ["Our DFT code projects the states on free atoms' orbitals, made orthogonal by Löwdin's method, and our own script averages over energy, so counts and shares are approximate.", "A shell's centre is the mean energy of the middle 80% of its filled states, over all its element's atoms, and its marks are the means around their 10% and 90% points. Its count includes its share of the bonds, so a formally empty shell has one too.", "Energies are from the Fermi level, and states are counted down to −12 eV, or −17 for Y 4d, In 5s and In 5p. A shell may have gaps between its marks, so its centre is a mean and needn't be a level. Weight in a distant band can pull a mark far out, and the centre too.", "Densities of states are of both spins, and are converged to about 5%, except beside narrow peaks and in dips. Those at the Fermi level are averaged over about 0.1 eV, so beside a steep edge they take in its tail.", "The rest of the states lies in shells that aren't named, such as most elements' outer s, or in no orbital, as between the atoms. Most metals' empty p shells aren't projected on, so their neighbours' counts and shares take in part of that weight.", "The d shell of Y is wide enough to take in part of the neighbours' states, so its weight in the filled states and at the Fermi level can be too high.", "These states are calculated without spin–orbit coupling, which would split In 5p."], "structure": {"cell": {"a": 8.371, "b": 4.255, "c": 7.295}, "sites": [["Y", "2e", 0.25, 0, 0.3987], ["Mg", "2a", 0, 0, 0], ["Rh", "2e", 0.25, 0, 0.7931], ["In", "2f", 0.25, 0.5, 0.0588], ["In", "4j", 0.056, 0.5, 0.6909]], "relaxed_in": "r²SCAN", "starting_structure": "a calculated one, made by putting other elements into a structure from the Materials Project or the Crystallography Open Database and relaxing it with the learned potential PET-OMat"}, "values": {"filled_shells": {"Y 4d": {"electrons_per_atom": 2.0, "centre_eV": -2.13, "lower_mark_eV": -5.8, "upper_mark_eV": -0.3}, "Rh 4d": {"electrons_per_atom": 8.6, "centre_eV": -2.33, "lower_mark_eV": -3.6, "upper_mark_eV": -1.1}, "In 5s": {"electrons_per_atom": 1.1, "centre_eV": -5.93, "lower_mark_eV": -8.4, "upper_mark_eV": -2.4}, "In 5p": {"electrons_per_atom": 2.4, "centre_eV": -2.8, "lower_mark_eV": -6.6, "upper_mark_eV": -0.5}}, "states_at_the_fermi_level_per_eV_per_atom": 0.32, "mean_states_per_eV_per_atom_in_ranges_from_the_fermi_level": {"−1.5 to 0 eV": 0.54, "−0.3 to 0 eV": 0.41, "0 to 0.3 eV": 0.24, "0 to 1.5 eV": 0.35}, "shares_at_the_fermi_level_percent": {"In 5p": 47, "Y 4d": 29, "Rh 4d": 14, "In 5s": 4, "the rest": 7}, "states_at_the_fermi_level_per_eV_per_atom_of_its_element": {"Y 4d": 0.55, "Rh 4d": 0.28, "In 5s": 0.024, "In 5p": 0.3}}, "ground_state": {"method": "r²SCAN", "program": "our DFT code", "energy_above_hull_meV_per_atom": 0, "magnetic_order": "none"}, "notes_on_the_results": {"notes": ["Within 1.5 eV of the Fermi level the density of states, per eV and atom and averaged over about 0.1 eV, is highest (0.74) at the upper end of that range. Within 1.5 eV of the Fermi level it is lowest (0.15) at +0.70 eV."]}, "run_times": {"this_property": ["Our DFT code, r²SCAN single point with density of states (12 atoms, 200 k-points, 1,152-point k-mesh for the density of states): 38 s on 16 vCPUs (AMD EPYC)."]}}